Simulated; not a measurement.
{"formula": "C32H20Cu2Mo4N4O17", "space_group": "P-1", "property": "surface energy and band edges", "of": {"face": "(1 1 1)", "terminations": ["H (out of MoCOH), with H (out of OH) at 0.29 Å, C (out of CO) at 0.67 Å, C at 0.83 Å, CH2 (out of COH2) at 1.32 Å, O (out of OH) at 1.55 Å, C at 1.68 Å, C (out of MoCOH) at 1.81 Å, H at 2.08 Å, MoCNH2 at 2.28 Å, CH2 at 2.62 Å, C3O3 at 2.94 Å, 2 C at 3.15 Å, CuC at 3.29 Å, H (out of OH) at 3.44 Å and C at 3.57 Å beneath it as cut", "O (out of OH), with MoOH (out of MoCOH) at 1.59 Å, H (out of OH) at 1.84 Å, O (out of COH2) at 2.09 Å, CO at 2.24 Å, C at 2.38 Å, O (out of CO) at 2.71 Å, COH2 at 2.88 Å, O (out of OH) at 3.10 Å, C at 3.23 Å, MoCO (out of MoCOH) at 3.36 Å and H at 3.63 Å beneath it as cut"]}, "method": {"name": "r²SCAN+rVV10 on a slab", "program": "dft"}, "notes": ["The cut isn't flat, but goes round some atoms.", "The cut breaks 1.4 Mo–O (1.98 to 2.09 Å) and 0.7 Cu–O (2.19 Å) bonds per nm², for the two new faces together.", "The slab's two sides differ, so its energy and stress are their means, and any pair of numbers is in the order of the terminations.", "The slab is bare and stoichiometric. A learned potential (PET-OMat) chose its cut.", "The remaining notes are on the crystal's structure and ground state.", "r²SCAN binds monovalent Cu in oxides too weakly against divalent Cu and the metal, by about 0.1 eV for each Cu atom in our test against measurement. So it makes Cu₂O unstable against CuO and Cu, though the real one is stable.", "Without a U, the gap in r²SCAN+rVV10 of a compound with moments on an open d shell can be several times too narrow.", "r²SCAN+rVV10 can choose the wrong magnetic order, or give one to a crystal that really has none."], "caution": "Some of these results are doubtful; see the notes after them.", "structure": {"cell": {"a": 7.386, "b": 10.142, "c": 11.393, "alpha": 78.69, "beta": 87.56, "gamma": 84.25}, "sites": [["N", "2i", 0.1284, 0.4811, 0.6678], ["N", "2i", 0.1703, 0.2618, 0.5741], ["H", "2i", 0.0533, 0.5735, 0.8096], ["H", "2i", 0.1556, 0.7953, 0.7112], ["H", "2i", 0.1508, 0.0589, 0.595], ["H", "2i", 0.2031, 0.4202, 0.0763], ["H", "2i", 0.2878, 0.8221, 0.5013], ["H", "2i", 0.3091, 0.0429, 0.3956], ["H", "2i", 0.4016, 0.709, 0.3295], ["H", "2i", 0.4181, 0.2474, 0.2702], ["H", "2i", 0.4591, 0.5, 0.2494], ["H", "2i", 0.4417, 0.2625, 0.0113], ["Cu", "2i", 0.0631, 0.294, 0.7335], ["Mo", "2i", 0.1333, 0.9958, 0.1384], ["Mo", "2i", 0.4355, 0.0533, 0.8599], ["C", "2i", 0.1129, 0.5878, 0.72], ["C", "2i", 0.17, 0.7128, 0.6629], ["C", "2i", 0.2, 0.146, 0.5359], ["C", "2i", 0.2048, 0.4932, 0.5565], ["C", "2i", 0.2283, 0.686, 0.0881], ["C", "2i", 0.2307, 0.3742, 0.507], ["C", "2i", 0.2428, 0.7268, 0.5483], ["C", "2i", 0.2648, 0.6146, 0.492], ["C", "2i", 0.2892, 0.1379, 0.4263], ["C", "2i", 0.3219, 0.3758, 0.3956], ["C", "2i", 0.3325, 0.4558, 0.0426], ["C", "2i", 0.3492, 0.2524, 0.3555], ["C", "2i", 0.3539, 0.6152, 0.3782], ["C", "2i", 0.3636, 0.5904, 0.037], ["C", "2i", 0.3844, 0.4997, 0.3333], ["C", "2i", 0.4679, 0.3663, 0.0065], ["O", "1a", 0, 0, 0], ["O", "2i", -0.0109, 0.1169, 0.7583], ["O", "2i", 0.0729, 0.1512, 0.1697], ["O", "2i", 0.0819, 0.6417, 0.136], ["O", "2i", 0.2747, 0.8024, 0.0844], ["O", "2i", 0.3315, 0.2137, 0.8045], ["O", "2i", 0.317, 0.939, 0.8132], ["O", "2i", 0.3533, 0.9497, 0.2372], ["O", "2i", 0.3547, 0.0506, 0.0257]], "relaxed_in": "r²SCAN+rVV10", "starting_structure": "a measured one from the Crystallography Open Database", "slab": {"atoms": 237, "thickness_A": 17.3, "surface_cell": {"a": 11.93, "b": 13.31, "gamma": 65.4}}}, "values": {"mean_surface_energy_J_per_m2": null, "ionisation_energy_eV": null, "electron_affinity_eV": null}, "ground_state": {"method": "r²SCAN+rVV10", "program": "dft", "energy_above_hull_meV_per_atom": 191, "magnetic_order": "ferromagnetic", "kind_of_order_is_decided_in_this_method": false}, "notes_on_the_results": {"notes": ["As cut, the slab seems to have an electric field inside, from a polar cut or from charge that passes between its sides, and it wasn't relaxed. Another termination of this face needn't have one. Such a field tilts a slab's levels, and makes its energy depend on its thickness. So its figures are unreliable, and none is given as a value.", "The remaining notes are on the crystal's structure and ground state.", "The magnetic order is undecided, since the lowest states are too close to rank with confidence.", "The gap depends on the order: in r²SCAN+rVV10 and on the same k-points, another state, with opposed spins and no net moment, has a gap that is 0.07 eV wider."], "on_the_method": {"known_error": "None applies, since it gives no value."}}, "run_times": {"this_property": ["The learned potential PET-OMat, first guess at the structure, which DFT may not use (79 atoms): 58 s on 4 vCPUs (AMD EPYC).", "The learned potential PET-OMat, screening and relaxations of candidate slabs, 6 runs: from 9 s (at most 96 atoms) to 15 min (at most 200 atoms, 9 faces) on 16 vCPUs (Intel Xeon), summing to 29 min.", "r²SCAN+rVV10 single point, 13 runs (spin-polarised): from 20 s (79 atoms, 20 k-points) to 14 min (237 atoms, 12 k-points, cell with vacuum) on 16 vCPUs, summing to 92 min.", "r²SCAN+rVV10 single point, 3 runs (237 atoms, spin-polarised, cell with vacuum): from 35 min (32 k-points) to 1.7 h (25 k-points) on 32 vCPUs (Intel Xeon), summing to 2.9 h.", "r²SCAN+rVV10 relaxation in a fixed cell, 2 runs (6 k-points, spin-polarised, cell with vacuum): 16 min (158 atoms, 14 steps) and 38 min (237 atoms, 20 steps) on 16 vCPUs (Intel Xeon).", "r²SCAN+rVV10 single point with band energies, 2 runs (12 k-points, spin-polarised): 18 s (79 atoms, bands at 1 k-point) and 49 min (237 atoms, bands at 17 k-points, cell with vacuum) on 16 vCPUs.", "HSE06 single point with band energies (79 atoms, 12 k-points, bands at 4 k-points, spin-polarised): 2.3 min on 32 vCPUs (Intel Xeon).", "Together these used 154 vCPU-hours.", "These runs were for 4 cuts of its faces together."]}}